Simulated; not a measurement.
{"formula": "CuInSe2", "space_group": "I-42d", "property": "point defect", "of": {"defect": "In on Cu's site"}, "method": {"name": "r²SCAN supercell at one k-point, searched from several starting structures in PBEsol, corrected for its size, and set against HSE06's band edges, with the energies of the states that are stable or nearly so from a larger supercell of 128 atoms", "program": "VASP 6.6.1, with our DFT code for the band edges and the permittivity, and pydefect 0.10.1 for the correction", "known_error": "This sort of defect wasn't checked systematically, but donors' levels deeper than 0.1 eV were 0.4 eV from measured ones on average, and anion vacancies' 0.6 eV; formation energies were 0.5 eV off for Schottky and Frenkel pairs, nearly all in halides, and a like calculation of neutral oxygen vacancies was 0.8 eV off; those tests had no larger supercell and no host whose gap r²SCAN closes."}, "notes": ["The remaining notes are on the crystal's structure and ground state.", "r²SCAN puts Cu's and Ag's filled d levels too high, so such a compound's gap is typically 0.6 to 1.1 eV too narrow, and can close."], "caution": "Some of these results are doubtful; see the notes after them.", "values": {"host_band_gap_eV": 0.76, "stable_charges": [2, 1, 0], "further_charges_may_be_stable": true, "transition_levels": [{"charges": "+2/+1", "above_valence_band_eV": 0.74, "below_conduction_band_eV": 0.02, "kind": "shallow donor"}, {"charges": "+1/0", "above_valence_band_eV": 0.75, "below_conduction_band_eV": 0.01, "kind": "shallow donor"}], "formation_energy_with_fermi_level_at_valence_band_top_eV": {"+2": -0.5, "+1": 0.24, "0": 0.99}, "formation_energy_with_fermi_level_in_mid_gap_eV": 0.26, "growth_for_these_energies": {"favours_the_defect": "most", "chemical_potentials_from_elements_at_0_K_eV": {"In": -0.49, "Cu": 0.0}, "in_equilibrium_with": ["solid InSe from the Materials Project"]}, "opposite_growth": {"chemical_potentials_from_elements_at_0_K_eV": {"In": -1.32, "Cu": 0.0}, "in_equilibrium_with": ["solid Cu₂InSe₃ from OQMD"], "adds_to_formation_energy_eV": 0.83}}, "structure": {"cell": {"a": 5.803, "c": 11.67}, "sites": [["Cu", "4a", 0, 0, 0], ["In", "4b", 0, 0, 0.5], ["Se", "8d", 0.2205, 0.25, 0.125]], "relaxed_in": "r²SCAN", "starting_structure": "a measured one from the Crystallography Open Database"}, "ground_state": {"method": "r²SCAN", "program": "our DFT code", "energy_above_hull_meV_per_atom": 0, "magnetic_order": "none"}, "notes_on_the_results": {"notes": ["Charges from +2 to 0 were calculated, in a supercell of 48 atoms whose images lie 10.9 Å apart. There, at one mean-value k-point, away from Γ, VASP relaxed nine defect structures with PBEsol, and then, with r²SCAN, the best at each charge that the defect held. A relaxation stops, often at its first step in the second functional, once it is predicted to gain under 4 meV more in the first or 8 meV in the second, and that gain is counted. One that runs out of steps may have up to 50 meV left. The size correction (after Kumagai and Oba) uses a static permittivity of 14.3 to 14.7 by axis, from our DFT code's perturbation theory with r²SCAN. That functional gives this crystal next to no gap, so the permittivity is a rough one, from a coarse k-mesh that avoids the points of high symmetry.", "Aligned by the mean electrostatic potential, HSE06's valence-band top lies 0.56 eV below r²SCAN's, and its conduction-band bottom 0.15 eV above r²SCAN's, whose gap is 0.04 eV with the supercell's settings. Since its bands meet or nearly do, r²SCAN's edges needn't be the same states as HSE06's, so whatever rests on them is rough. Unless it is said below, a deep level stays put while those edges move, so its depth changes by that edge's shift.", "With r²SCAN, VASP also relaxed the states that are stable or nearly so in a larger supercell, of 128 atoms whose images lie 16.4 Å apart, and corrected them likewise. That changed their energies by +0.01 eV at +2. The results include those changes, while the structures and any other state's energy are the first cell's. Counting from the valence-band top, the first cell alone gave (+2/+1) shallow, about 0.018 eV from the conduction-band bottom by a hydrogen-like model; (+1/0) shallow, under 0.01 eV from the conduction-band bottom by a hydrogen-like model.", "The level (+2/+1) is shallow: no deeper state of its electron was found by a search that began in PBEsol, and a hydrogen-like model with a calculated band mass of 0.067 free-electron masses binds it by roughly 0.018 eV. The level (+1/0) is shallow: no deeper state of its electron was found by a search that began in PBEsol, and a hydrogen-like model with a calculated band mass of 0.067 free-electron masses binds it by under 0.01 eV.", "At a charge of +2, it has 4 Se at 2.62 Å, where Cu had 4 Se at 2.42 Å.", "No run was made at a negative charge, since the search stops where PBEsol shows no level of the defect's own for more electrons, so such a state isn't ruled out.", "With the Fermi level less than 0.25 eV above the valence-band top its energy is below zero, so it would form until it had pushed the Fermi level back.", "With so narrow a gap in r²SCAN the bands are far from parabolic, so the band mass is rough, and so is a shallow level's depth. Only the nearest neighbours are listed, so longer bonds may be left out."]}, "run_times": {"this_property": ["Our DFT code, r²SCAN single point (8 atoms, 75 k-points): 8 s on 4 vCPUs (AMD EPYC).", "Our DFT code, HSE06 single point with band energies, 2 runs (8 atoms, 75 k-points): 48 s (bands at 1 k-point) and 62 s (bands at 3 k-points) on 16 vCPUs (AMD EPYC).", "Our DFT code, HSE06 single point (8 atoms, 75 k-points): 34 s on 16 vCPUs (AMD EPYC).", "Our DFT code, r²SCAN single point with band energies (8 atoms, 5×5×5 k-mesh, bands at 4 k-points): 9 s on 4 vCPUs (AMD EPYC).", "Our DFT code, r²SCAN DFPT permittivity and Born charges with their ground state (8 atoms, 75 k-points): 13 min on 4 vCPUs (AMD EPYC).", "Our DFT code, r²SCAN DFPT Γ-point phonons with their ground state (8 atoms, 75 k-points): 11 min on 16 vCPUs (AMD EPYC).", "pydefect, finite-size charge corrections, 11 runs: 2 to 4 s each on 4 vCPUs (Intel Xeon), summing to 27 s.", "Its runs, timed or not, include those on the perfect crystal, and any on an element, but not those behind its hull of competing phases."]}}